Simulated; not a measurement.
{"formula": "LiCl", "space_group": "Fm-3m", "property": "the elastic constants, and the bulk, shear and Young's moduli", "method": {"name": "small strains, starting from the crystal as relaxed in BEEF-vdW", "program": "VASP 6.6.1", "run_in": "BEEF-vdW", "as_run": ["VASP strained the relaxed crystal, in BEEF-vdW."], "in_general": "The cell is strained slightly along each independent direction, its atoms are relaxed, and the elastic constants are read from the stresses, in the ground state's own method and magnetic order. The moduli are Hill's means for a dense polycrystal at 0 K. They say how a perfect crystal gives at first, and nothing of when it yields or breaks. Our DFT code, VASP or ABINIT gives the forces and stresses, and our own scripts fit the constants to them. Outside our DFT code they also relax the atoms, and they correct VASP's stress for its cutoff."}, "notes": ["VASP strained the relaxed crystal, in BEEF-vdW."], "structure": {"cell": {"a": 5.149}, "sites": [["Li", "4a", 0, 0, 0], ["Cl", "4b", 0.5, 0.5, 0.5]], "relaxed_in": "BEEF-vdW", "starting_structure": "a measured one from the Crystallography Open Database"}, "values": {"bulk_modulus_in_GPa": 32, "shear_modulus_in_GPa": 21, "Young's_modulus_in_GPa": 53}, "notes_on_the_results": {"notes": ["Elastic constants in GPa (atoms relaxed under strains of about 1%): C₁₁ = 52.7, C₁₂ = 22.3, C₄₄ = 26.8.", "A polycrystal, by Hill's mean: bulk modulus 32.5 GPa, shear modulus 21.3 GPa, Young's modulus 52.5 GPa, Poisson's ratio 0.23."]}, "run_times": {"this_calculation": ["The learned potential PET-OMat, finite-difference Hessian to precondition DFT's relaxation, 2 runs (2 atoms): 1 s each on 4 vCPUs (AMD EPYC).", "VASP, BEEF-vdW relaxation in a fixed cell for the elastic constants, 2 runs (2 atoms, 8×8×8 k-mesh, 1 step): 15 to 16 s each on 16 vCPUs (AMD EPYC).", "Together these used 8.4 vCPU-minutes."]}}